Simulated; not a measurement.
{"material": "amorphous La₅₄Ti₄₆ oxide", "nominal_atomic_percent": {"La": 19.78, "O": 63.37, "Ti": 16.85}, "how_its_cells_were_made": "The learned potential PET-MAD-S 1.6 cooled 6 melts of about 101 atoms (starting temperature 3400 to 4100 K) at 74 to 250 K/ps, with its pressure corrected to DFT's, to 45% of their starting temperature, and then to 300 K in a few ps. VASP, in r²SCAN+rVV10 without spin, then relaxed each glass's atoms and volume at 0 K. Springs kept the hot anions from pairing. So fast a quench leaves more disorder than a real glass has, and the composition may really crystallise or unmix.", "cell": "Number 2 of 6. One cell's values scatter about the glass's.", "atoms_in_the_cell": {"La": 20, "O": 64, "Ti": 17}, "structure": {"method": "A learned potential's quench, last relaxed in r²SCAN+rVV10 by our DFT code.", "cubic_cell_side_angstrom": 11.22, "positions_angstrom": {"La": [[9.77, 6.62, 10.1], [10.45, 6.2, 5.27], [5.33, 2.54, 8.52], [0.78, 3.29, 8.02], [8.59, 1.65, 2.06], [3.71, 4.93, 6.23], [2.17, 8.44, 4.53], [9.16, 2.78, 5.63], [11.03, 10.2, 7.15], [9.65, 8.81, 2.41], [6.76, 7.12, 4.26], [1.16, 3.38, 3.54], [4.98, 9.6, 2.17], [6.28, 4.65, 0.62], [3.92, 9.83, 9.72], [5.63, 2.7, 3.93], [1.52, 7.12, 1.28], [1.47, 0.29, 1.04], [8.58, 11.05, 10.15], [7.82, 8.46, 7.81]], "O": [[3.22, 10.69, 5.53], [1.75, 9.23, 8.52], [1.32, 1.0, 3.59], [7.42, 4.04, 8.93], [1.72, 4.6, 1.5], [8.78, 10.46, 8.02], [5.2, 5.34, 4.44], [8.01, 4.08, 2.37], [2.05, 9.34, 11.22], [3.41, 7.47, 2.7], [3.72, 5.48, 0.08], [8.74, 6.24, 7.85], [6.31, 0.84, 9.8], [10.72, 10.97, 2.08], [0.28, 10.01, 4.79], [2.72, 10.18, 2.84], [1.98, 3.72, 10.3], [8.12, 6.29, 0.67], [4.22, 0.03, 0.42], [0.36, 7.59, 3.28], [4.36, 4.07, 2.18], [10.58, 5.49, 0.91], [10.47, 4.74, 3.46], [10.26, 2.05, 3.77], [9.63, 2.31, 8.03], [8.75, 10.73, 3.47], [2.74, 2.13, 1.66], [7.52, 1.55, 4.46], [11.16, 2.57, 1.04], [6.4, 10.93, 6.15], [6.15, 6.5, 6.92], [0.64, 7.79, 6.43], [8.65, 2.17, 10.84], [5.73, 6.37, 2.11], [5.15, 8.9, 4.82], [9.66, 0.38, 5.7], [4.43, 5.12, 8.61], [8.07, 8.7, 10.42], [3.27, 7.42, 6.55], [1.2, 6.43, 10.23], [11.17, 10.91, 10.17], [10.48, 4.2, 9.79], [5.35, 8.87, 7.88], [7.21, 8.56, 2.04], [4.7, 2.87, 10.84], [1.21, 1.01, 7.14], [8.89, 6.77, 3.44], [4.82, 0.55, 3.3], [8.26, 8.95, 5.48], [0.06, 4.01, 5.97], [10.5, 8.45, 8.86], [3.35, 2.12, 4.99], [4.14, 0.29, 7.78], [3.13, 2.85, 7.51], [6.33, 2.36, 1.61], [10.8, 8.35, 0.35], [2.6, 5.31, 4.19], [3.45, 7.37, 9.26], [1.85, 5.54, 7.87], [6.35, 6.72, 9.82], [6.11, 3.65, 6.59], [8.22, 5.05, 5.59], [7.1, 11.2, 0.94], [5.3, 8.67, 0.08]], "Ti": [[9.24, 5.37, 2.27], [10.83, 0.23, 3.91], [5.74, 1.08, 0.33], [2.77, 5.57, 9.78], [8.09, 10.84, 5.15], [4.12, 5.74, 2.99], [3.14, 0.42, 3.91], [7.32, 5.11, 7.17], [3.26, 3.52, 0.69], [5.11, 6.86, 8.57], [1.92, 7.45, 7.71], [8.97, 3.19, 9.43], [6.93, 7.86, 0.34], [0.49, 9.21, 10.12], [4.96, 9.94, 6.31], [0.39, 4.05, 0.26], [2.93, 1.18, 6.7]]}}, "density": {"method": "The volume that VASP's r²SCAN+rVV10 gave after the learned potential's quench.", "known_error": "It was 4% from the measured density (root mean square) in 45 oxide glasses and dense films.", "g_per_cm3": 5.43}, "thermal_conductivity": {"method": "Calculated by the harmonic theory of Allen and Feldman, in r²SCAN+rVV10 without spin, by our plane-wave PAW DFT code. That relaxed the cell's atoms again at its volume, to 0.003 eV/Å, and found its force constants by perturbation theory, at 500 eV and Γ. They were interpolated to 4×4×4 wavevectors, with the long-ranged forces of the Born charges. A mode's diffusivity sums its couplings to the others by the heat flux, and we gave that sum's delta function a Gaussian's standard deviation of 1 meV, which is four spacings of the lower half of the modes. The modes have Bose–Einstein statistics, and the structure is frozen at every temperature. Anharmonicity, the long free paths of sound waves, any electrons' heat and a film's interfaces are left out.", "known_error": "It usually reads low, and it failed its check on films. For about 55 bulk oxide glasses at room temperature, it gave a median 0.8 of the measured value, and 0.65 to 1.1 for eight in ten. About a quarter of those were measured as diffusivities, which we multiplied by our own heat capacities. For 19 oxide and nitride films the median was 0.8 too, but that range was 0.5 to 1.6, and it predicted the changes between one laboratory's films no better than assuming none. In–Zn and In–Ga–Zn oxides read 0.45 to 0.75, and no oxide of Hf or Zr could be checked. Other temperatures are nearly unchecked, and the cold values can be much lower still, as Si₃N₄'s was at 100 K.", "cautions": ["Some of these results are doubtful; see the notes after them."], "at_300_k_w_per_m_k": 0.775, "along_x_y_and_z_at_300_k_w_per_m_k": [0.817, 0.752, 0.756], "by_temperature_w_per_m_k": {"100 K": 0.389, "150 K": 0.534, "200 K": 0.642, "250 K": 0.72, "300 K": 0.775, "400 K": 0.844, "500 K": 0.882, "600 K": 0.905}, "notes_on_the_results": {"cautions": ["In this cell, some interpolated modes away from Γ are imaginary, and are left out."]}}, "dielectric_response": {"method": "Perturbation theory in r²SCAN+rVV10 by our DFT code, on a shifted 2×2×2 mesh, with the ions' part from the harmonic modes at Γ. One soft mode can dominate that part in a cell.", "known_error": "These weren't themselves checked against measurements. In 356 oxide cells both constants were a median 2% above those of a method in VASP, whose static constant erred by about 25% against measured oxides. That one was 1.6 to 1.8 times too high for five of nine films with much La or Zr, and only 0.4 to 0.6 of the four highest measured constants, those of Nb₂O₅, SrTa₂O₆, LaLuO₃ and a bismuth borate.", "electronic_dielectric_constant": 4.56, "static_dielectric_constant": 24.8, "mean_born_charges_e": {"La": 4.27, "O": -2.51, "Ti": 4.43}}, "notes_on_the_results": {"remarks": ["1 of the 6 melts showed Bragg peaks at first, and ended amorphous only when cooled again, faster."]}, "run_times": ["r²SCAN+rVV10 relaxation, perturbation theory with a field and Allen–Feldman sums in our DFT code (101 atoms): 682 s on 16 vCPUs (AMD EPYC)."]}